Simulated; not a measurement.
{"formula": "ZrTi3V8", "space_group": "Cm", "property": "orbital make-up of the electronic states", "method": {"name": "r²SCAN, with Löwdin's projections of the states", "program": "our DFT code", "known_error": "In our tests on 61 crystals, our DFT code and VASP agreed within 0.05 eV on a centre and 1 point on a share nine times in ten, but another choice of orbitals often changes a share by 10 to 60% of itself, and typically moves a centre by 0.1 eV, or by 0.3 for an early metal's d and 0.7 for a metal's p."}, "notes": ["Our DFT code projects the states on free atoms' orbitals, made orthogonal by Löwdin's method, and our own script averages over energy, so counts and shares are approximate.", "A shell's centre is the mean energy of the middle 80% of its filled states, over all its element's atoms, and its marks are the means around their 10% and 90% points. Its count includes its share of the bonds, so a formally empty shell has one too.", "Energies are from the Fermi level, and states are counted down to −17 eV. A shell may have gaps between its marks, so its centre is a mean and needn't be a level. Weight in a distant band can pull a mark far out, and the centre too.", "Densities of states are of both spins, and are converged to about 5%, except beside narrow peaks and in dips. Those at the Fermi level are averaged over about 0.1 eV, so beside a steep edge they take in its tail.", "The rest of the states lies in shells that aren't named, such as most elements' outer s, or in no orbital, as between the atoms. Most metals' empty p shells aren't projected on, so their neighbours' counts and shares take in part of that weight.", "The remaining notes are on the crystal's structure and ground state.", "r²SCAN can give a metal moments that are too large, or that the real one lacks, and can choose the wrong order."], "values": {"filled_shells": {"Zr 4d": {"electrons_per_atom": 3.3, "centre_eV": -1.33, "lower_mark_eV": -2.9, "upper_mark_eV": -0.2}, "Ti 3d": {"electrons_per_atom": 2.8, "centre_eV": -0.97, "lower_mark_eV": -2.6, "upper_mark_eV": -0.1}, "V 3d": {"electrons_per_atom": 4.0, "centre_eV": -1.23, "lower_mark_eV": -2.7, "upper_mark_eV": -0.3}}, "states_at_the_fermi_level_per_eV_per_atom": 1.54, "mean_states_per_eV_per_atom_in_ranges_from_the_fermi_level": {"−1.5 to 0 eV": 1.81, "−0.3 to 0 eV": 1.87, "0 to 0.3 eV": 1.18, "0 to 1.5 eV": 0.9}, "shares_at_the_fermi_level_percent": {"V 3d": 50, "Ti 3d": 30, "Zr 4d": 7, "the rest": 13}, "states_at_the_fermi_level_per_eV_per_atom_of_its_element": {"Zr 4d": 1.31, "Ti 3d": 1.83, "V 3d": 1.16}}, "structure": {"cell": {"a": 8.947, "b": 5.142, "c": 8.106, "beta": 91.66}, "sites": [["Zr", "2a", 0, 0, 0], ["Ti", "2a", 0.0005, 0, 0.3833], ["Ti", "2a", 0.3329, 0, 0.5025], ["Ti", "2a", 0.3344, 0, 0.8721], ["V", "2a", 0.4934, 0, 0.1926], ["V", "2a", 0.6578, 0, 0.4398], ["V", "2a", 0.6608, 0, 0.938], ["V", "2a", 0.8414, 0, 0.6816], ["V", "4b", 0.0936, 0.2345, 0.6831], ["V", "4b", 0.257, 0.2506, 0.195]], "relaxed_in": "r²SCAN", "starting_structure": "a calculated one from the Alexandria database"}, "ground_state": {"method": "r²SCAN", "program": "our DFT code", "energy_above_hull_meV_per_atom": 91, "magnetic_order": "antiferromagnetic"}, "notes_on_the_results": {"notes": ["Within 1.5 eV of the Fermi level the density of states, per eV and atom and averaged over about 0.1 eV, is highest (2.10) at −0.50 eV. It stays above half of that from −1.53 to +0.28 eV, which reaches beyond those 1.5 eV. Within 1.5 eV of the Fermi level it is lowest (0.50) at +0.65 eV.", "The remaining notes are on the crystal's structure and ground state.", "The crystal's relaxation began in space group P3m1 with 12 atoms in the primitive cell, and didn't keep that symmetry."]}, "run_times": {"this_property": ["Our DFT code, r²SCAN single point with density of states (24 atoms, 140 k-points, 832-point k-mesh for the density of states, spin-polarised): 9.3 min on 16 vCPUs (AMD EPYC)."]}}